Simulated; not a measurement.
{"formula": "LaAlTe3", "space_group": "C2/m", "property": "electric field gradients and quadrupole couplings", "method": {"name": "r²SCAN+rVV10", "program": "dft", "known_error": "In our tests on 74 crystals, 83 quadrupole couplings of various elements lay typically 10% from the measured ones, and within 25% four times in five, though small ones can be far off."}, "notes": ["The gradients are for atoms at rest. Vzz is the tensor's principal value of largest size. A coupling is the size of eQVzz/h, for the isotope's tabulated quadrupole moment Q (Stone, IAEA, INDC(NDS)-0833, 2021). A site's number counts its element's sites in the structure's order.", "Spin–orbit coupling is left out, which can move the gradients at and beside Te. In our tests it moved some heavy elements' by next to nothing, and Bi's in Bi₂Se₃ by over half.", "The remaining notes are on the crystal's structure and ground state.", "Without spin–orbit coupling, a narrow gap in r²SCAN+rVV10 of a compound of Sb, Te, Hg or Tl can be too wide as well as too narrow."], "caution": "Some of these results are doubtful; see the notes after them.", "values": {"sites": {"La": {"Vzz_1e21_V_per_m2": 5.89, "asymmetry": 0.08, "isotope": "139La", "quadrupole_coupling_size_MHz": 29.3, "highest_NQR_line_MHz": 6.28}, "Al": {"Vzz_1e21_V_per_m2": 1.41, "asymmetry": 0.93, "Vzz_axis": "at 82° to its shortest bond (to Te)", "isotope": "27Al", "quadrupole_coupling_size_MHz": 5.01, "highest_NQR_line_MHz": 1.34}, "Te1": {"Vzz_1e21_V_per_m2": -19.7, "asymmetry": 0.51}, "Te2": {"Vzz_1e21_V_per_m2": 23.8, "asymmetry": 0.27}}}, "structure": {"cell": {"a": 13.844, "b": 9.915, "c": 4.786, "beta": 90.35}, "sites": [["La", "4i", 0.233, 0, 0.7628], ["Al", "4g", 0, 0.3128, 0], ["Te", "4i", 0.3976, 0, 0.2605], ["Te", "8j", 0.1415, 0.1972, 0.2606]], "relaxed_in": "r²SCAN+rVV10", "starting_structure": "a calculated one from the Alexandria database"}, "ground_state": {"method": "r²SCAN+rVV10", "program": "dft", "energy_above_hull_meV_per_atom": 68, "magnetic_order": "none"}, "notes_on_the_results": {"notes": ["By Löwdin's projections, Al's p orbital along the axis of Vzz holds 0.58 electrons, and the two across it 0.63 each on average. These counts move charge from anions to cations, so they compare only between sites with like neighbours, and to about 0.03 electron. In our tests an imbalance of under 0.2 electron followed the gradient poorly.", "Where the asymmetry is near 1, Vzz's sign and axis say little."]}, "run_times": {"this_property": ["r²SCAN+rVV10 single point with electric field gradients (10 atoms, 120 k-points): 10 s on 16 vCPUs (AMD EPYC).", "r²SCAN+rVV10 single point (10 atoms, 120 k-points): 12 s on 16 vCPUs (AMD EPYC).", "Together these used 5.9 vCPU-minutes."]}}